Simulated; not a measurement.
{"formula": "Nd2CuO4", "space_group": "I4/mmm", "property": "relaxed structure and ground state", "method": {"name": "r²SCAN+D4", "program": "our DFT code", "in_general": "The crystal is relaxed with density functional theory in our DFT code, a plane-wave PAW code, using r²SCAN+D4, with spin. That is r²SCAN, a meta-GGA functional, with the D4 correction for dispersion forces. DFT starts from a learned potential's guess (PET-MAD or PET-OMat) where that lies near the starting structure, and from the starting structure too where the guess goes far. A few collinear magnetic orders are tried wherever a moment survives, and the relaxation keeps the starting symmetry unless such an order lowers it. All this is at 0 K, for perfectly ordered crystals, without zero-point energy, spin–orbit coupling or a Hubbard U. D4 adds an attraction between pairs of atoms, whose strength goes by their elements, their numbers of neighbours and their estimated charges, and a term for triples. For many elements the pairs' strength can change abruptly with the number of neighbours, which put steps of up to 40 meV per atom in the energies of their measured crystals as we scaled the cells. Such steps turned up with Be, Na, Mg, K, Ca, Cr, Mn, Fe, Co, Ni, Rb, Sr, Tc, Ru, Pd, In, Sn, Cs, Ba, Eu, Re, Os, Tl and Pb, though seldom with some of them. Smaller ones, of up to about 7 meV per atom, also turned up with some of the other elements, most often Mo and W.", "caveats": ["Holding 4f in the core leaves false steps in formation energy. Beyond La's own error against measurement, our sesquioxides in plain r²SCAN are bound too weakly by 0.4 eV for each Pr, 0.25 for Nd and 0.1 for Sm, and too strongly by up to 0.1 for Tb to Er and 0.2 for Tm.", "The steps are smaller in alloys. The energy above competing phases mostly cancels these steps. A frozen 4f shell overstates the lanthanides' contraction. In our r²SCAN tests against measured cells, insulators' volumes were typically 2% too large with Pr or Nd and 1 to 2% too small with Dy to Tm, against 0.5% too large with Y, La or Lu.", "Our PAW files hold the 4f electrons of Nd in the core, as those of a trivalent ion, so its 4f moments and levels are left out unless a method treats that shell by name."]}, "notes": ["Nd is calculated as trivalent, with its 4f electrons held in the core, so their moment and levels are left out. Its PAW file is pslibrary's, regenerated by Quantum ESPRESSO 7.5's atomic code with an added f projector that was set by agreement with VASP.", "Holding 4f in the core leaves false steps in formation energy. Beyond La's own error against measurement, our sesquioxides in plain r²SCAN are bound too weakly by 0.4 eV for each Pr, 0.25 for Nd and 0.1 for Sm, and too strongly by up to 0.1 for Tb to Er and 0.2 for Tm. Gd's and Lu's, with 4f in the valence, are 0.15 and 0.2 too weak on that scale. The steps are smaller in alloys. The energy above competing phases mostly cancels these steps. A frozen 4f shell overstates the lanthanides' contraction. In our r²SCAN tests against measured cells, insulators' volumes were typically 2% too large with Pr or Nd and 1 to 2% too small with Dy to Tm, against 0.5% too large with Y, La or Lu."], "values": {"volume_Å3_per_atom": 13.57, "density_g_per_cm3": 7.27, "formation_energy_eV_per_atom": -2.869, "band_gap_eV": 0.27, "least_direct_gap_eV": 0.82, "magnetic_order_without_4f_moments": "antiferromagnetic", "net_spin_moment_without_4f_moments_μB_per_formula_unit": 0.0, "largest_atomic_spin_moment_without_4f_moments_μB": 0.48}, "structure": {"cell": {"a": 3.941, "c": 12.23}, "sites": [["Nd", "4e", 0, 0, 0.3512], ["Cu", "2a", 0, 0, 0], ["O", "4c", 0, 0.5, 0], ["O", "4d", 0, 0.5, 0.25]], "relaxed_in": "r²SCAN+D4", "starting_structure": "a measured one from the Crystallography Open Database", "before_relaxation": {"space_group": "I4/mmm", "cell": {"a": 3.949, "c": 12.187}, "sites": [["Nd", "4e", 0, 0, 0.3511], ["Cu", "2a", 0, 0, 0], ["O", "4c", 0, 0.5, 0], ["O", "4d", 0, 0.5, 0.25]]}}, "measured": ["Measured at 293 K: a = 3.949 Å and c = 12.187 Å (Makarova et al., Acta Crystallographica B, 1996; COD 2101454). The relaxed volume is 0.1% smaller. In the measured cell, the relaxed fractional coordinates put every atom within 0.01 Å of its measured place."], "notes_on_the_results": {"notes": ["Relaxed Nd₂CuO₄: space group I4/mmm, 7 atoms in the primitive cell, 13.57 Å³ per atom, 7.27 g/cm³", "Neighbours: Nd has 8 O (4 at 2.33 and 4 at 2.68 Å) [NdO₈ cube]. Cu has 4 O at 1.97 Å [CuO₄ square]. O1 has 2 Cu at 1.97 Å (180° apart) and 4 Nd at 2.68 Å. O2 has 4 Nd at 2.33 Å. The shortest Nd–Cu distance is 3.33 Å, Nd–Nd 3.64 Å and Cu–Cu 3.94 Å.", "Formation energy: −2.869 eV per atom, from double hcp Nd (space group P6_3/mmc), fcc Cu (space group Fm-3m) and O₂ molecules.", "Magnetism: antiferromagnetic, with no net moment. Spins are opposed in all of the Cu–Cu pairs at 3.94 Å and in none at 5.57 Å. The spins form alternating (110) layers, 2.8 Å apart. The pairs that O bridges at over 140° are Cu–O–Cu at 3.94 Å (180°), all opposed. The moments within atomic spheres, whose radii are about 0.4 of each atom's shortest bond and so grow with it, are Cu ±0.48 μB. Nd's 4f moment is left out, since its 4f electrons are held in the core.", "This is the lowest state found from seven collinear starts. On the structure relaxed from parallel spins, rougher runs with fewer k-points give the states these energies in meV per Cu, by the share of Cu–Cu pairs that are opposed: this order (all at 3.94 Å and half at 6.72 Å), −67; none at 3.94 Å and all at 6.72 Å (0.2 μB on Cu), −14.6; no moments, 0. With each relaxed and with the full k-points, this state lies 44 meV per Cu below the state without moments. In the list, the states at −14.6 and 0 are metals.", "Band gap (r²SCAN+D4): 0.27 eV, indirect. The least direct gap is 0.82 eV. That is in the zone of the magnetic cell, which is twice as large as the crystal's primitive cell and folds its bands."]}, "run_times": {"this_calculation": ["Our DFT code, r²SCAN+D4 single point, 10 runs: from 4 s (7 atoms, 243 k-points, light settings) to 20 s (14 atoms, 128 k-points, spin-polarised, light settings) on 4 vCPUs, summing to 99 s.", "Our DFT code, r²SCAN+D4 single point, 3 runs (14 atoms, spin-polarised): from 23 s to 93 s (both of those: 200 k-points) on 16 vCPUs (Intel Xeon), summing to 2.4 min.", "Our DFT code, r²SCAN+D4 relaxation, 7 runs (spin-polarised): from 11 s (7 atoms, 400 k-points, 5 steps) to 2.1 min (14 atoms, 200 k-points, 6 steps) on 16 vCPUs, summing to 6.1 min.", "Our DFT code, r²SCAN+D4 relaxation, with its SCF unconverged (7 atoms, 400 k-points, spin-polarised): 22 s on 16 vCPUs (AMD EPYC).", "Our DFT code, r²SCAN+D4 single point with band energies, 3 runs (14 atoms, 200 k-points, spin-polarised): from 23 s (bands at 128 k-points) to 28 s (bands at 59 k-points) on 16 vCPUs, summing to 74 s.", "Together these used 2.8 vCPU-hours."]}}